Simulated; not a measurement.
{"formula": "Ti2MnB2", "space_group": "P4/mbm", "property": "orbital make-up of the electronic states", "method": {"name": "r²SCAN, with Löwdin's projections of the states", "program": "our DFT code", "known_error": "In our tests on 61 crystals, our DFT code and VASP agreed within 0.05 eV on a centre and 1 point on a share nine times in ten, but another choice of orbitals often changes a share by 10 to 60% of itself, and typically moves a centre by 0.1 eV, or by 0.3 for an early metal's d and 0.7 for a metal's p."}, "notes": ["Our DFT code projects the states on free atoms' orbitals, made orthogonal by Löwdin's method, and our own script averages over energy, so counts and shares are approximate.", "A shell's centre is the mean energy of the middle 80% of its filled states, over all its element's atoms, and its marks are the means around their 10% and 90% points. Its count includes its share of the bonds, so a formally empty shell has one too.", "Energies are from the Fermi level, and states are counted down to −12 eV, or −17 for Ti 3d and B 2p. A shell may have gaps between its marks, so its centre is a mean and needn't be a level. Weight in a distant band can pull a mark far out, and the centre too.", "Densities of states are of both spins, and are converged to about 5%, except beside narrow peaks and in dips. Those at the Fermi level are averaged over about 0.1 eV, so beside a steep edge they take in its tail.", "The rest of the states lies in shells that aren't named, such as most elements' outer s, or in no orbital, as between the atoms. Most metals' empty p shells aren't projected on, so their neighbours' counts and shares take in part of that weight."], "values": {"filled_shells": {"Ti 3d": {"electrons_per_atom": 2.9, "centre_eV": -2.16, "lower_mark_eV": -5.6, "upper_mark_eV": -0.7}, "Mn 3d": {"electrons_per_atom": 5.9, "centre_eV": -1.49, "lower_mark_eV": -3.3, "upper_mark_eV": -0.5}, "B 2p": {"electrons_per_atom": 2.7, "centre_eV": -3.11, "lower_mark_eV": -6.5, "upper_mark_eV": -1.2}}, "states_at_the_fermi_level_per_eV_per_atom": 0.26, "mean_states_per_eV_per_atom_in_ranges_from_the_fermi_level": {"−1.5 to 0 eV": 0.84, "−0.3 to 0 eV": 0.33, "0 to 0.3 eV": 0.34, "0 to 1.5 eV": 0.41}, "shares_at_the_fermi_level_percent": {"Mn 3d": 42, "Ti 3d": 39, "B 2p": 13, "the rest": 6}, "states_at_the_fermi_level_per_eV_per_atom_of_its_element": {"Ti 3d": 0.25, "Mn 3d": 0.55, "B 2p": 0.085}}, "structure": {"cell": {"a": 5.752, "c": 3.123}, "sites": [["Ti", "4g", 0.1828, 0.6828, 0], ["Mn", "2b", 0, 0, 0.5], ["B", "4h", 0.3907, 0.8907, 0.5]], "relaxed_in": "r²SCAN", "starting_structure": "a calculated one, made by putting other elements into a structure from the Materials Project or the Crystallography Open Database and relaxing it with the learned potential PET-OMat"}, "ground_state": {"method": "r²SCAN", "program": "our DFT code", "energy_above_hull_meV_per_atom": 0, "magnetic_order": "none"}, "notes_on_the_results": {"notes": ["Within 1.5 eV of the Fermi level the density of states, per eV and atom and averaged over about 0.1 eV, is highest (1.65) at −1.00 eV. It stays above half of that from −2.33 to −0.78 eV, which reaches beyond those 1.5 eV. Within 1.5 eV of the Fermi level it is lowest (0.089) at +0.75 eV."]}, "run_times": {"this_property": ["Our DFT code, r²SCAN single point with density of states (10 atoms, 396 k-points, 3,024-point k-mesh for the density of states): 12 s on 16 vCPUs (AMD EPYC)."]}}